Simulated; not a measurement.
{"material": "Ti3B4", "structure_type": "space group Immm", "space_group": "Immm (71)", "method": "Plane-wave PAW DFT, on a perfect, fully ordered crystal. r²SCAN, PBEsol and RPBE each relaxed it at 0 K within its space group, and searched its primitive cell for a lower electronic or magnetic state. Each keeps its own lattice. The main method is r²SCAN, whose lattice and moments any further method takes, with no such search. Spin–orbit coupling is left out unless it's named. Each film or square line is a flawless single crystal at 295 K, with the bulk's bands, and with walls that are assumed to scatter every electron diffusely. Grain boundaries, liners, surface states and confinement are left out, so the narrowest widths only show that model's limit. It's solved in the relaxation-time approximation, in which each state takes the transport time of the nearest patch of the Fermi surface in the bulk's full Boltzmann solution for scattering by phonons. A mean is over 192 evenly spread orientations, as for long grains in series.", "lab_check": "This model passed its lab check on elemental metals' films. With diffuse faces the main method differed from 16 measured rises in resistivity of thin single-crystal films, of 6 elemental metals and nearly all from one laboratory, by 39% on average (12 too low), where our limit for passing is 50%, and gave about half of the one magnet's. It differed from 12 less certain values by a factor of 1.5 on average. An earlier study of this model missed a stricter limit on more films. Lines are unchecked. No compound has a firm check.", "conventional_cell_by_method": {"r²SCAN": {"a_A": 3.033, "b_A": 3.2565, "c_A": 13.7196}, "PBEsol": {"a_A": 3.0218, "b_A": 3.2272, "c_A": 13.6494}, "RPBE": {"a_A": 3.0571, "b_A": 3.2846, "c_A": 13.8294}}, "primitive_cell_in_r²SCAN": {"vectors_A": [[-1.5165, 1.6282, 6.8598], [1.5165, -1.6282, 6.8598], [1.5165, 1.6282, -6.8598]], "fractional_sites": [["Ti", 0.0, 0.0, 0.0], ["Ti", 0.1852, 0.6852, 0.5], ["Ti", 0.8148, 0.3148, 0.5], ["B", 0.4357, 0.4357, 0.0], ["B", 0.5643, 0.5643, 0.0], ["B", 0.3682, 0.8682, 0.5], ["B", 0.6318, 0.1318, 0.5]]}, "largest_difference_from_a_fuller_solution_on_the_Cartesian_axes_at_5_to_20_nm_percent": {"r²SCAN": 3.3, "PBEsol": 3.4, "RPBE": 3.2}, "widths_nm": [2, 3, 4, 5, 7, 10, 15, 20, 30, 50], "mean_resistivity_uohm_cm": {"r²SCAN": {"bulk": 14.8, "film": [51.7, 40.8, 34.9, 31.2, 26.8, 23.3, 20.4, 18.9, 17.5, 16.3], "line": [99.6, 71.8, 57.7, 49.2, 39.3, 31.8, 25.9, 23.0, 20.1, 17.8]}, "PBEsol": {"bulk": 14.2, "film": [50.1, 39.4, 33.7, 30.1, 25.8, 22.4, 19.6, 18.2, 16.8, 15.7], "line": [96.8, 69.7, 56.0, 47.6, 38.1, 30.8, 25.1, 22.2, 19.4, 17.2]}, "RPBE": {"bulk": 15.8, "film": [53.1, 42.0, 36.1, 32.3, 27.8, 24.3, 21.4, 19.9, 18.5, 17.3], "line": [101.0, 72.9, 58.7, 50.2, 40.3, 32.8, 26.9, 24.0, 21.1, 18.8]}}, "least_and_most_of_the_orientations_tried_in_r²SCAN_uohm_cm": {"film": {"5 nm": [13.4, 46.6], "10 nm": [10.9, 33.7], "20 nm": [9.46, 26.4]}, "line": {"5 nm": [19.5, 69.4], "10 nm": [14.0, 43.8], "20 nm": [11.0, 31.2]}}, "by_top_face_in_r²SCAN_uohm_cm": {"(001), with the current along [100]": {"film": {"5 nm": 13.4, "10 nm": 10.9, "20 nm": 9.46}, "line": {"5 nm": 19.5, "10 nm": 14.0, "20 nm": 11.0}}, "(001), with the current at right angles to [100]": {"film": {"5 nm": 33.2, "10 nm": 25.3, "20 nm": 20.9}, "line": {"5 nm": 60.5, "10 nm": 38.6, "20 nm": 27.3}}, "(100), with the current along [010]": {"film": {"5 nm": 41.0, "10 nm": 29.5, "20 nm": 23.1}, "line": {"5 nm": 60.4, "10 nm": 38.5, "20 nm": 27.2}}, "(100), with the current at right angles to [010]": {"film": {"5 nm": 46.6, "10 nm": 33.7, "20 nm": 26.4}, "line": {"5 nm": 66.3, "10 nm": 43.1, "20 nm": 30.9}}, "(010), with the current along [100]": {"film": {"5 nm": 14.0, "10 nm": 11.2, "20 nm": 9.67}, "line": {"5 nm": 19.5, "10 nm": 14.0, "20 nm": 11.0}}, "(010), with the current at right angles to [100]": {"film": {"5 nm": 35.4, "10 nm": 28.1, "20 nm": 23.9}, "line": {"5 nm": 66.2, "10 nm": 43.0, "20 nm": 30.9}}, "(110), with the current along [1-10]": {"film": {"5 nm": 28.5, "10 nm": 20.7, "20 nm": 16.6}, "line": {"5 nm": 40.4, "10 nm": 26.4, "20 nm": 19.3}}, "(110), with the current at right angles to [1-10]": {"film": {"5 nm": 44.8, "10 nm": 32.3, "20 nm": 25.6}, "line": {"5 nm": 67.0, "10 nm": 43.5, "20 nm": 31.2}}, "(101), with the current along [010]": {"film": {"5 nm": 40.7, "10 nm": 29.4, "20 nm": 23.0}, "line": {"5 nm": 60.5, "10 nm": 38.5, "20 nm": 27.3}}, "(101), with the current at right angles to [010]": {"film": {"5 nm": 45.5, "10 nm": 32.6, "20 nm": 25.6}, "line": {"5 nm": 64.4, "10 nm": 41.6, "20 nm": 29.9}}, "(011), with the current along [100]": {"film": {"5 nm": 14.1, "10 nm": 11.3, "20 nm": 9.68}, "line": {"5 nm": 19.5, "10 nm": 14.0, "20 nm": 11.1}}, "(011), with the current at right angles to [100]": {"film": {"5 nm": 38.2, "10 nm": 29.1, "20 nm": 24.1}, "line": {"5 nm": 68.2, "10 nm": 43.7, "20 nm": 31.0}}, "(111), with the current along [1-10]": {"film": {"5 nm": 28.2, "10 nm": 20.6, "20 nm": 16.5}, "line": {"5 nm": 40.4, "10 nm": 26.4, "20 nm": 19.3}}, "(111), with the current at right angles to [1-10]": {"film": {"5 nm": 43.8, "10 nm": 31.8, "20 nm": 25.3}, "line": {"5 nm": 67.0, "10 nm": 43.2, "20 nm": 30.9}}}, "mean_resistivity_of_a_10_nm_line": {"range_across_methods_as_percent_of_their_mean": 6.4, "over_copper's_in_the_same_functional": {"r²SCAN": 3.92, "PBEsol": 3.83, "RPBE": 3.78}}, "mean_resistivity_of_a_5_nm_line": {"range_across_methods_as_percent_of_their_mean": 5.2, "over_copper's_in_the_same_functional": {"r²SCAN": 3.39, "PBEsol": 3.32, "RPBE": 3.25}}, "run_times": ["r²SCAN relaxation of the crystal, with a search for lower electronic states, in the DFT code (7 atoms): 1,448 s on 32 vCPUs (Intel Xeon).", "relaxation of the crystal, with no result as it ran out of memory, 2 runs: 346 to 873 s each on 32 vCPUs (AMD EPYC, Intel Xeon).", "PBEsol relaxation of the crystal, with a search for lower electronic states, in the DFT code (7 atoms): 64 s on one H100.", "RPBE relaxation of the crystal, with a search for lower electronic states, in the DFT code (7 atoms): 63 s on one H100.", "r²SCAN phonons and phonon-limited resistivity, in the DFT code (7 atoms): 9,138 s on 32 vCPUs (AMD EPYC 9755).", "PBEsol phonons and phonon-limited resistivity, in the DFT code (7 atoms): 10,800 s on 32 vCPUs (AMD EPYC 9755).", "RPBE phonons and phonon-limited resistivity, in the DFT code (7 atoms): 4,998 s on 32 vCPUs (Intel Xeon)."]}